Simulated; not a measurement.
{"formula": "Cu2O(SO4)", "space_group": "C2/m", "property": "infrared spectrum", "method": {"name": "r²SCAN, from the harmonic vibrations at Γ and the Born charges, with those charges from Berry phases, and with the electronic permittivity in HSE06", "program": "dft", "known_error": "In our tests of r²SCAN on 200 measured infrared and Raman lines of 41 crystals, half of the frequencies were within 1.6% and nine in ten within 7%, soft ones worst, but no intensity was compared with a measurement; none of those tests was on a magnet."}, "notes": ["In our tests HSE06's electronic permittivity was 5% below the measured one in MnO, and 7 to 25% below PBEsol+U's in four oxides.", "By symmetry, the optical modes are 13Ag + 8Bg, seen in Raman spectra alone; and 10Au + 14Bu, seen in infrared spectra alone.", "Only a few kinds of bond are examined in naming a mode's motion, so it may also stretch others.", "The magnetic order has less symmetry than the atoms, and the modes are averaged over its domains, so any splitting that it causes is left out.", "The lines are at their harmonic, transverse frequencies. Stability away from Γ wasn't calculated. Intensities are areas, averaged over directions and for a mole of the formula as it's written. A relative one has the largest as 100, and is null where symmetry forbids the line. Brackets give the direction of the field that is absorbed. Only the main shares of the kinetic energy are given.", "The remaining notes are on the crystal's structure and ground state.", "r²SCAN can choose the wrong magnetic order, or give one to a crystal that really has none."], "caution": "Some of these results are doubtful; see the notes after them.", "values": {"infrared_active_lines": 24, "strongest_line_cm-1": 984, "its_intensity_km_per_mol": 1217, "total_intensity_km_per_mol": 5421, "highest_polar_longitudinal_frequency_cm-1": 1279, "lines": [{"frequency_cm-1": 83, "symmetry": "Ag", "relative_intensity": null, "raman_active": true, "kinetic_energy": "O 86%", "motion": "turns SO₄ groups"}, {"frequency_cm-1": 84, "symmetry": "Au (∥ b)", "relative_intensity": 3, "raman_active": false, "kinetic_energy": "O 63%, Cu 33%", "motion": "turns SO₄ groups"}, {"frequency_cm-1": 92, "symmetry": "Bg", "relative_intensity": null, "raman_active": true, "kinetic_energy": "Cu 51%, O 46%"}, {"frequency_cm-1": 95, "symmetry": "Bu (⊥ b)", "relative_intensity": 3, "raman_active": false, "kinetic_energy": "O 52%, Cu 41%"}, {"frequency_cm-1": 102, "symmetry": "Au (∥ b)", "relative_intensity": 0, "raman_active": false, "kinetic_energy": "Cu 81%, O 16%"}, {"frequency_cm-1": 105, "symmetry": "Bg", "relative_intensity": null, "raman_active": true, "kinetic_energy": "O 46%, Cu 37%, S 17%"}, {"frequency_cm-1": 109, "symmetry": "Ag", "relative_intensity": null, "raman_active": true, "kinetic_energy": "O 54%, Cu 27%, S 18%"}, {"frequency_cm-1": 115, "symmetry": "Au (∥ b)", "relative_intensity": 5, "raman_active": false, "kinetic_energy": "Cu 61%, O 38%"}, {"frequency_cm-1": 118, "symmetry": "Bu (⊥ b)", "relative_intensity": 7, "raman_active": false, "kinetic_energy": "O 54%, Cu 33%"}, {"frequency_cm-1": 148, "symmetry": "Bu (⊥ b)", "relative_intensity": 2, "raman_active": false, "kinetic_energy": "Cu 75%, O 24%"}, {"frequency_cm-1": 154, "symmetry": "Bg", "relative_intensity": null, "raman_active": true, "kinetic_energy": "O 89%", "motion": "turns SO₄ groups"}, {"frequency_cm-1": 159, "symmetry": "Ag", "relative_intensity": null, "raman_active": true, "kinetic_energy": "Cu 61%, O 27%"}, {"frequency_cm-1": 178, "symmetry": "Au (∥ b)", "relative_intensity": 0, "raman_active": false, "kinetic_energy": "Cu 58%, O 39%"}, {"frequency_cm-1": 209, "symmetry": "Au (∥ b)", "relative_intensity": 11, "raman_active": false, "kinetic_energy": "Cu 70%, O 29%"}, {"frequency_cm-1": 225, "symmetry": "Ag", "relative_intensity": null, "raman_active": true, "kinetic_energy": "Cu 65%, O 25%"}, {"frequency_cm-1": 230, "symmetry": "Bu (⊥ b)", "relative_intensity": 1, "raman_active": false, "kinetic_energy": "Cu 93%"}, {"frequency_cm-1": 250, "symmetry": "Bg", "relative_intensity": null, "raman_active": true, "kinetic_energy": "O 90%", "motion": "turns SO₄ groups"}, {"frequency_cm-1": 287, "symmetry": "Au (∥ b)", "relative_intensity": 2, "raman_active": false, "kinetic_energy": "O 73%, Cu 22%", "motion": "turns SO₄ groups"}, {"frequency_cm-1": 298, "symmetry": "Bu (⊥ b)", "relative_intensity": 5, "raman_active": false, "kinetic_energy": "Cu 74%, O 22%"}, {"frequency_cm-1": 307, "symmetry": "Ag", "relative_intensity": null, "raman_active": true, "kinetic_energy": "O 58%, Cu 31%", "motion": "stretches Cu–O"}, {"frequency_cm-1": 335, "symmetry": "Bu (⊥ b)", "relative_intensity": 11, "raman_active": false, "kinetic_energy": "O 49%, Cu 42%", "motion": "stretches Cu–O"}, {"frequency_cm-1": 411, "symmetry": "Bg", "relative_intensity": null, "raman_active": true, "kinetic_energy": "O 100%", "motion": "bends SO₄ groups"}, {"frequency_cm-1": 427, "symmetry": "Au (∥ b)", "relative_intensity": 3, "raman_active": false, "kinetic_energy": "O 98%", "motion": "bends SO₄ groups"}, {"frequency_cm-1": 447, "symmetry": "Ag", "relative_intensity": null, "raman_active": true, "kinetic_energy": "O 93%", "motion": "stretches Cu–O"}, {"frequency_cm-1": 453, "symmetry": "Ag", "relative_intensity": null, "raman_active": true, "kinetic_energy": "O 97%", "motion": "bends SO₄ groups"}, {"frequency_cm-1": 472, "symmetry": "Bu (⊥ b)", "relative_intensity": 6, "raman_active": false, "kinetic_energy": "O 92%", "motion": "bends SO₄ groups"}, {"frequency_cm-1": 512, "symmetry": "Bu (⊥ b)", "relative_intensity": 13, "raman_active": false, "kinetic_energy": "O 84%, Cu 15%", "motion": "stretches Cu–O"}, {"frequency_cm-1": 531, "symmetry": "Bg", "relative_intensity": null, "raman_active": true, "kinetic_energy": "O 99%", "motion": "stretches Cu–O"}, {"frequency_cm-1": 548, "symmetry": "Bu (⊥ b)", "relative_intensity": 17, "raman_active": false, "kinetic_energy": "O 85%", "motion": "stretches Cu–O"}, {"frequency_cm-1": 569, "symmetry": "Ag", "relative_intensity": null, "raman_active": true, "kinetic_energy": "O 91%", "motion": "stretches Cu–O"}, {"frequency_cm-1": 597, "symmetry": "Bu (⊥ b)", "relative_intensity": 10, "raman_active": false, "kinetic_energy": "O 76%, S 20%", "motion": "bends SO₄ groups"}, {"frequency_cm-1": 607, "symmetry": "Au (∥ b)", "relative_intensity": 2, "raman_active": false, "kinetic_energy": "O 80%", "motion": "stretches Cu–O"}, {"frequency_cm-1": 607, "symmetry": "Ag", "relative_intensity": null, "raman_active": true, "kinetic_energy": "O 79%, S 20%", "motion": "bends SO₄ groups"}, {"frequency_cm-1": 611, "symmetry": "Bu (⊥ b)", "relative_intensity": 3, "raman_active": false, "kinetic_energy": "O 75%, S 23%", "motion": "bends SO₄ groups"}, {"frequency_cm-1": 612, "symmetry": "Bg", "relative_intensity": null, "raman_active": true, "kinetic_energy": "O 73%, S 27%", "motion": "bends SO₄ groups"}, {"frequency_cm-1": 613, "symmetry": "Au (∥ b)", "relative_intensity": 33, "raman_active": false, "kinetic_energy": "O 72%, S 17%", "motion": "stretches Cu–O"}, {"frequency_cm-1": 625, "symmetry": "Ag", "relative_intensity": null, "raman_active": true, "kinetic_energy": "O 77%, S 19%", "motion": "bends SO₄ groups"}, {"frequency_cm-1": 968, "symmetry": "Bu (⊥ b)", "relative_intensity": 20, "raman_active": false, "kinetic_energy": "O 91%", "motion": "stretches S–O"}, {"frequency_cm-1": 970, "symmetry": "Ag", "relative_intensity": null, "raman_active": true, "kinetic_energy": "O 88%", "motion": "stretches S–O"}, {"frequency_cm-1": 984, "symmetry": "Au (∥ b)", "relative_intensity": 100, "raman_active": false, "kinetic_energy": "O 58%, S 42%", "motion": "stretches S–O antisymmetrically"}, {"frequency_cm-1": 985, "symmetry": "Bg", "relative_intensity": null, "raman_active": true, "kinetic_energy": "O 57%, S 43%", "motion": "stretches S–O antisymmetrically"}, {"frequency_cm-1": 1094, "symmetry": "Ag", "relative_intensity": null, "raman_active": true, "kinetic_energy": "O 67%, S 33%", "motion": "stretches S–O antisymmetrically"}, {"frequency_cm-1": 1117, "symmetry": "Bu (⊥ b)", "relative_intensity": 98, "raman_active": false, "kinetic_energy": "O 65%, S 35%", "motion": "stretches S–O antisymmetrically"}, {"frequency_cm-1": 1180, "symmetry": "Bu (⊥ b)", "relative_intensity": 92, "raman_active": false, "kinetic_energy": "O 58%, S 42%", "motion": "stretches S–O antisymmetrically"}, {"frequency_cm-1": 1184, "symmetry": "Ag", "relative_intensity": null, "raman_active": true, "kinetic_energy": "O 57%, S 43%", "motion": "stretches S–O antisymmetrically"}]}, "structure": {"cell": {"a": 9.352, "b": 6.302, "c": 7.67, "beta": 122.55}, "sites": [["Cu", "4e", 0.25, 0.25, 0], ["Cu", "4i", 0.0723, 0, 0.2183], ["S", "4i", 0.4014, 0, 0.6842], ["O", "4i", 0.1505, 0, 0.0214], ["O", "4i", 0.2975, 0, 0.4571], ["O", "4i", 0.3012, 0, 0.7782], ["O", "8j", 0.0137, 0.3076, 0.7494]], "relaxed_in": "r²SCAN", "starting_structure": "a measured one from the Crystallography Open Database"}, "ground_state": {"method": "r²SCAN", "program": "dft", "energy_above_hull_meV_per_atom": 17, "magnetic_order": "antiferromagnetic"}, "notes_on_the_results": {"notes": ["The second strongest line, at 1117 cm⁻¹, is 98% as strong as the strongest, so a small error could make them change places.", "The Born charges, as means over directions and each element's atoms, are 2.11 for Cu, 4.20 for S and −1.68 for O. A line's dipole needn't follow from the mean Born charges, since their principal values run from 1.22 to 2.78 for Cu and from −3.68 to −0.86 for O.", "The remaining notes are on the crystal's structure and ground state.", "In its magnetic order, a distortion shifts atoms by up to 0.02 Å, which is averaged out in the structure that is given.", "Without a U, the gap in r²SCAN of a compound with moments on an open d shell can be several times too narrow."]}, "run_times": {"this_property": ["r²SCAN finite-difference Γ-point phonons with their ground state (32 atoms, 60 k-points, spin-polarised): 2.0 h on 16 vCPUs (AMD EPYC).", "r²SCAN single point with Berry-phase polarisation, 49 runs (32 atoms, 150 k-points, spin-polarised): 4.9 to 15 min each on 16 vCPUs, summing to 6.6 h.", "HSE06 single point (32 atoms, 24 k-points, spin-polarised): 1.9 min on 16 vCPUs (AMD EPYC).", "HSE06 DFPT permittivity and Born charges with their ground state (32 atoms, 24 k-points, spin-polarised): 68 min on 32 vCPUs (AMD EPYC).", "Together these used 174 vCPU-hours."]}}